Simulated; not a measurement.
{"material": "GaN with Zn on 8.33% of the cation sites and Ti on 8.33% of the cation sites, stress-free", "series": ["Wurtzites with 4 Zn on cation sites and 4 Ti on cation sites, in a cell of 48 formula units, stress-free: the host changes", "GaN with 4 X on cation sites and 4 Ti on cation sites, in a cell of 48 formula units, stress-free: the element X changes", "GaN with n Zn on cation sites and n Ti on cation sites, in a cell of 48 formula units, stress-free: the number n changes", "GaN with 4 Zn on cation sites and 4 X on cation sites, in a cell of 48 formula units, stress-free: the element X changes"], "method": "Plane-wave PAW DFT in our DFT code, with static nuclei, in a neutral periodic cell of 48 formula units, Ga40Zn4Ti4N48. Structures were searched with the learned potential PET-MAD, which also proposed the steps, and relaxed on r²SCAN+rVV10's forces at the k-point (¼, ¼, ¼). Values in r²SCAN, PBEsol and LDA are each relaxed again in that functional, on its own lattice, and HSE06's are single points on the r²SCAN+rVV10 structures. Energies, gaps and charges are taken on four k-points that include Γ, after a search for lower electronic states, which also tries spin in the main method, and in the others if the gap is narrow. A gap is between the last filled and the first empty level there, a defect's included. The smooth cutoff is centred at 570 eV, or 510 eV in HSE06. The cell's size and c/a are free, and it keeps its hexagonal shape. The cations are in one fixed quasi-random arrangement. Coordinations are Hoppe's effective ones, with their weighted bond lengths. The dopants' and vacancies' sites aren't searched again in the reversed state, so it can differ in energy. Uniform reversal is a climbing elastic band on which the columns of atoms along c are held in step. The atoms are otherwise free. A barrier is its top over the starting state. That top wasn't tested for a second unstable direction, so a lower way may lie beside it. The polarisation is half the charge that a reversal moves along c, by Berry phases. Those phases, and the images' and the reversed state's energies, are at (¼, ¼, ¼). The steepest slope is the field along c at which the band's own path would run downhill throughout. Nothing is relaxed in a field, so it only estimates the intrinsic coercive field. Real films switch by nuclei and moving walls, at lower fields. The free path holds no atoms, and its barrier depends on the cell's size. It was searched with PET-MAD, on which its way between the saddles rests. The other methods have only the saddle that is highest in the main one.", "known_errors": ["The checks against measurements give mean differences, for r²SCAN+rVV10 unless another method is named. Our marks were set beforehand. A value's is in brackets, and changes between compositions or stresses have to be within 50% of their size, with 80% going the right way.", "The polarisation, against the remanent one of AlScN, AlBN, AlYN, AlGdN, GaScN and ZnMgO films: 7% off on 15 values (mark 10%); the changes are 37% off; 6 of 6 go the right way. This met our marks.", "The steepest slope of a uniform reversal's energy against its polarisation, in stress-free cells, against alloy films' coercive fields: 4.0 times as large on 9 values (mark 50%). This missed our marks. In clamped AlScN it's 6 times. Films switch by nuclei and moving walls.", "That slope's relative changes, against those of coercive fields: the changes are 39% off; 12 of 14 go the right way. This met our marks.", "Barriers have no measured values. Other dopants weren't checked, nor the effects of vacancies.", "VASP's r²SCAN+rVV10 differs by 1% on 6 barriers (of 228 meV per formula unit on average).", "In undoped crystals, on 24 barriers (of 409 meV per formula unit on average), the differences from the RPA are 3% for r²SCAN+rVV10, 4% for r²SCAN, 8% for PBEsol, 4% for LDA and 2% for HSE06.", "The free path is searched twice, the second time harder, and the lower sound one is kept. ", "Our DFT code warns that the Berry phases' mesh is coarse, but 2×2×4 k-points changed 7 polarisations by 0.2% at most.", "Another quasi-random arrangement of the dopants changed 12 uniform barriers by 4% on average, and 19 meV per formula unit at most."], "starting_state": {"r²SCAN+rVV10": {"a_A": 3.196, "c_A": 5.174, "c_over_a": 1.619, "mean_u": 0.3782, "least_and_most_buckling_of_a_column_A": [0.59, 0.67], "volume_per_cation_site_A3": 22.88, "by_element": {"Ga": {"coordination": 4.0, "bond_A": 1.944, "bader_charge_e": 1.67}, "Zn": {"coordination": 4.0, "bond_A": 2.022, "bader_charge_e": 1.12}, "Ti": {"coordination": 4.0, "bond_A": 1.927, "bader_charge_e": 2.04}, "N": {"coordination": 4.0, "bond_A": 1.948, "bader_charge_e": -1.65}}}, "gap_eV": {"r²SCAN+rVV10": 1.88, "HSE06": 2.79}}, "uniform_reversal": {"by the layered hexagonal structure": {"motion": "Each buckled layer flattens, and buckles the other way.", "barrier_meV_per_formula_unit": {"r²SCAN+rVV10": 373.6, "r²SCAN": 380.9, "PBEsol": 353.1, "LDA": 365.6, "HSE06": 377.2}, "polarisation_uC_per_cm2": {"r²SCAN+rVV10": 131.8, "r²SCAN": 131.2, "PBEsol": 131.6, "LDA": 134.2}, "steepest_slope_as_a_field_there_and_back_MV_per_cm": {"r²SCAN+rVV10": [33.1, 31.8], "r²SCAN": [32.8, 31.8], "PBEsol": [31.2, 30.1], "LDA": [32.6, 31.2]}, "reversed_state's_energy_meV_per_formula_unit": {"r²SCAN+rVV10": 1.7, "r²SCAN": 1.7, "PBEsol": 1.3, "LDA": 1.3}, "r²SCAN+rVV10": {"anions'_mean_travel_against_the_cations_A": 1.258, "effective_charge_of_an_anion_over_that_travel_e": -2.99, "images": {"charge_switched_uC_per_cm2": [0.0, 6.9, 18.5, 37.5, 64.4, 96.3, 130.9, 167.1, 200.0, 226.6, 245.3, 256.7, 263.6], "energy_meV_per_formula_unit": [0.0, 20.5, 75.1, 157.8, 256.8, 340.7, 373.7, 337.8, 249.6, 151.9, 72.5, 20.9, 1.7], "largest_force_left_eV_per_A": 0.06}}, "top": {"r²SCAN+rVV10": {"a_A": 3.32, "c_A": 4.67, "c_over_a": 1.407, "mean_u": 0.4991, "least_and_most_buckling_of_a_column_A": [0.0, 0.02], "volume_per_cation_site_A3": 22.29, "by_element": {"Ga": {"coordination": 3.6, "bond_A": 1.947, "bader_charge_e": 1.7}, "Zn": {"coordination": 3.3, "bond_A": 1.993, "bader_charge_e": 1.14}, "Ti": {"coordination": 4.1, "bond_A": 1.963, "bader_charge_e": 2.07}, "N": {"coordination": 3.6, "bond_A": 1.952, "bader_charge_e": -1.69}}}, "gap_eV": {"r²SCAN+rVV10": 1.87, "HSE06": 2.75}}}}, "lowest_free_path_found": {"search": "PET-MAD relaxed 10 paths, towards 1 reversed state. The one that was kept, by its r²SCAN+rVV10 top, began as the route by the layered hexagonal structure, taken by single columns. It has 19 high summits in PET-MAD, of which r²SCAN+rVV10 refined 1.", "barrier_meV_per_formula_unit": {"r²SCAN+rVV10": 104.5, "r²SCAN": 98.9, "PBEsol": 97.5, "LDA": 104.2, "HSE06": 95.1}, "r²SCAN+rVV10": {"barrier_eV_per_cell": 5.02, "barrier_over_the_lowest_uniform_one": 0.28, "columns_at_the_top": {"under a fifth of the way": 13, "on their way": 1, "over four fifths of the way": 10}}, "top": {"r²SCAN+rVV10": {"a_A": 3.211, "c_A": 5.241, "c_over_a": 1.632, "mean_u": 0.4814, "least_and_most_buckling_of_a_column_A": [-0.71, 0.68], "volume_per_cation_site_A3": 23.39, "by_element": {"Ga": {"coordination": 3.9, "bond_A": 1.94, "bader_charge_e": 1.67}, "Zn": {"coordination": 3.8, "bond_A": 2.017, "bader_charge_e": 1.12}, "Ti": {"coordination": 4.0, "bond_A": 1.926, "bader_charge_e": 2.04}, "N": {"coordination": 3.9, "bond_A": 1.944, "bader_charge_e": -1.65}}}, "gap_eV": {"r²SCAN+rVV10": 1.92, "HSE06": 2.84}}}, "changes": {"from": "GaN, stress-free", "the barrier to uniform reversal by the layered hexagonal structure, in meV per formula unit": {"r²SCAN+rVV10": -116.6, "r²SCAN": -114.5, "PBEsol": -115.0, "LDA": -121.4, "HSE06": -112.5, "methods_agree_on_the_sign": "yes"}, "the barrier on the lowest free path found, in meV per formula unit": {"r²SCAN+rVV10": -21.7, "r²SCAN": -21.1, "PBEsol": -21.0, "LDA": -22.4, "HSE06": -21.3, "methods_agree_on_the_sign": "yes"}, "the polarisation that reverses by the layered hexagonal structure, in μC/cm²": {"r²SCAN+rVV10": -2.4, "r²SCAN": -2.3, "PBEsol": -2.1, "LDA": -2.4, "methods_agree_on_the_sign": "yes"}}, "r²SCAN+rVV10_structure_at_the_top_by_the_layered_hexagonal_structure": {"cell_A": [[9.959, 0.0, 0.0], [0.0, 11.499, 0.0], [0.0, 0.0, 9.341]], "fractional_positions": {"Ga": "0.0024 0.9984 0.9715; 0.1688 0.2478 0.9703; 0.0005 0.1656 0.2190; 0.1682 0.4145 0.2166; 0.9975 0.9983 0.4679; 0.1652 0.2484 0.4688; 0.0001 0.1662 0.7202; 0.1648 0.4135 0.7216; 0.0013 0.5005 0.9685; 0.1678 0.7517 0.9579; 0.0020 0.6683 0.2198; 0.1680 0.9186 0.2268; 0.9983 0.4998 0.4703; 0.1657 0.7511 0.4816; 0.9993 0.6667 0.7196; 0.1665 0.9202 0.7129; 0.3328 0.9994 0.9710; 0.4975 0.2508 0.9635; 0.3346 0.1655 0.2280; 0.4969 0.4142 0.2182; 0.5023 0.2496 0.4759; 0.3335 0.1637 0.7116; 0.3340 0.5013 0.9543; 0.4985 0.7507 0.9555; 0.4998 0.9198 0.2192; 0.5019 0.7523 0.4842; 0.5014 0.9207 0.7205; 0.8333 0.2499 0.9645; 0.6638 0.1652 0.2120; 0.6678 0.9994 0.4677; 0.8314 0.2479 0.4746; 0.6658 0.1639 0.7271; 0.8350 0.4165 0.7206; 0.6643 0.4997 0.9575; 0.8350 0.7500 0.9678; 0.8324 0.9198 0.2115; 0.6665 0.4995 0.4820; 0.8342 0.7519 0.4717; 0.6703 0.6685 0.7202; 0.8329 0.9190 0.7278", "Zn": "0.3349 0.9994 0.4689; 0.5004 0.4134 0.7232; 0.3330 0.6690 0.7218; 0.6650 0.9994 0.9710", "Ti": "0.3316 0.6667 0.2215; 0.3335 0.4999 0.4843; 0.8334 0.4149 0.2185; 0.6665 0.6672 0.2194", "N": "0.0001 0.0005 0.2187; 0.1664 0.2498 0.2209; 0.9977 0.1663 0.4667; 0.1645 0.4173 0.4677; 0.9992 0.0017 0.7201; 0.1652 0.2491 0.7174; 0.9999 0.1673 0.9719; 0.1682 0.4172 0.9693; 0.0011 0.4988 0.2192; 0.1683 0.7501 0.2216; 0.9993 0.6652 0.4628; 0.1620 0.9147 0.4673; 0.9994 0.4998 0.7190; 0.1614 0.7524 0.7173; 0.0018 0.6656 0.9757; 0.1655 0.9146 0.9720; 0.3326 0.0011 0.2057; 0.4993 0.2493 0.2212; 0.3330 0.1718 0.4710; 0.5006 0.4193 0.4568; 0.3330 0.9986 0.7338; 0.5007 0.2450 0.7177; 0.3332 0.1682 0.9679; 0.4977 0.4196 0.9822; 0.3300 0.5007 0.2313; 0.5011 0.7492 0.2206; 0.3348 0.6669 0.4541; 0.5034 0.9134 0.4655; 0.3282 0.4983 0.7050; 0.5067 0.7511 0.7191; 0.3330 0.6650 0.9852; 0.4969 0.9122 0.9734; 0.6674 0.0007 0.2324; 0.8333 0.2512 0.2176; 0.6679 0.1681 0.4669; 0.8323 0.4161 0.4583; 0.6687 0.0002 0.7055; 0.8336 0.2520 0.7212; 0.6665 0.1724 0.9711; 0.8331 0.4187 0.9803; 0.6669 0.4992 0.2199; 0.8326 0.7502 0.2182; 0.6677 0.6652 0.4578; 0.8346 0.9145 0.4680; 0.6728 0.5031 0.7196; 0.8345 0.7500 0.7208; 0.6661 0.6657 0.9812; 0.8379 0.9139 0.9702"}}, "run_times": ["one route's r²SCAN+rVV10 relaxations and elastic bands in our DFT code, with starts and steps from PET-MAD (96 atoms): 787 s on 8 vCPUs (AMD EPYC).", "a search for paths with PET-MAD, and its r²SCAN+rVV10 saddles in our DFT code, 2 runs (96 atoms): 2,182 to 4,691 s each on 16 vCPUs (AMD EPYC).", "r²SCAN+rVV10 single points in our DFT code, with a search for lower electronic states and Bader charges (96 atoms): 657 s on 16 vCPUs (Intel Xeon).", "the phases, bands and saddle relaxed again in r²SCAN, in our DFT code, with steps from PET-MAD (96 atoms): 842 s on 8 vCPUs (AMD EPYC).", "r²SCAN single points in our DFT code, with a search for lower electronic states (96 atoms): 270 s on 16 vCPUs (AMD EPYC).", "the phases, bands and saddle relaxed again in PBEsol, in our DFT code, with steps from PET-MAD (96 atoms): 556 s on 8 vCPUs (AMD EPYC).", "PBEsol single points in our DFT code, with a search for lower electronic states (96 atoms): 66 s on 16 vCPUs (AMD EPYC).", "the phases, bands and saddle relaxed again in LDA, in our DFT code, with steps from PET-MAD (96 atoms): 402 s on 8 vCPUs (AMD EPYC).", "LDA single points in our DFT code, with a search for lower electronic states (96 atoms): 62 s on 16 vCPUs (AMD EPYC).", "HSE06 single points in our DFT code, with a search for lower electronic states (96 atoms): 52 s on one H200.", "r²SCAN+rVV10 single points in our DFT code, with a search for lower electronic states and Berry phases (96 atoms): 417 s on 16 vCPUs (Intel Xeon).", "r²SCAN single points in our DFT code, with a search for lower electronic states and Berry phases (96 atoms): 391 s on 16 vCPUs (AMD EPYC).", "PBEsol single points in our DFT code, with a search for lower electronic states and Berry phases (96 atoms): 154 s on 16 vCPUs (AMD EPYC).", "LDA single points in our DFT code, with a search for lower electronic states and Berry phases (96 atoms): 176 s on 16 vCPUs (Intel Xeon)."]}